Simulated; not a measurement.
{"formula": "Sc2S3", "space_group": "Fddd", "property": "effective masses", "method": {"name": "r²SCAN without spin–orbit coupling or phonons, as the bare bands' conductivity masses, averaged over each edge's carriers at 300 K", "program": "The DFT code and BoltzTraP2 26.3.1", "known_error": "In our tests against HSE06 with spin–orbit coupling, r²SCAN's mean masses were 8% off for the electrons of 12 semiconductors and 13% off for the holes of nine, which were mostly too light."}, "notes": ["A carrier's mass is the harmonic mean over directions.", "The distance to the next band is the least at one k-point, among the states within 0.1 eV of the edge.", "Coordinates of k are in the reciprocal axes of the conventional cell.", "The remaining notes are on the crystal's structure and ground state.", "The gap in r²SCAN is typically 20 to 30% too narrow, by our tests."], "structure": {"origin_choice": 2, "cell": {"a": 7.413, "b": 10.42, "c": 22.12}, "sites": [["Sc", "16g", 0.125, 0.125, 0.0414], ["Sc", "16g", 0.125, 0.125, 0.3774], ["S", "16e", 0.3653, 0.125, 0.125], ["S", "32h", 0.1166, 0.3702, 0.2056]], "relaxed_in": "r²SCAN", "starting_structure": "a calculated one from the Materials Project"}, "values": {"electron_mass_mₑ": 0.53, "electron_masses_by_direction_mₑ": {"along b": 0.43, "along a": 0.55, "along c": 0.65}, "electron_density_of_states_mass_mₑ": 1.1, "effective_density_of_conduction_states_at_300_K_per_cm3": 3e+19, "conduction_bottom_at": "zone-boundary point k = (0, 1, 0)", "distance_to_the_next_conduction_band_eV": 0.0, "hole_mass_mₑ": 0.79, "hole_masses_by_direction_mₑ": {"along b": 0.72, "along a": 0.8, "along c": 0.87}, "hole_density_of_states_mass_mₑ": 1.4, "effective_density_of_valence_states_at_300_K_per_cm3": 4e+19, "valence_top_at": "Γ", "distance_to_the_next_valence_band_eV": 0.0}, "ground_state": {"method": "r²SCAN", "program": "dft", "energy_above_hull_meV_per_atom": 0, "magnetic_order": "none"}, "notes_on_the_results": {"notes": ["Two bands meet at the conduction bottom."]}, "run_times": {"this_property": ["r²SCAN single point with band energies, 6 runs (20 atoms, 24 k-points): from 9 s (bands at 30 k-points) to 56 s (bands at 250 k-points) on 16 vCPUs (Intel Xeon), summing to 4.2 min.", "BoltzTraP2, band interpolation and Boltzmann transport (20 atoms, 7 bands, 683 irreducible k-points): 16 s on 4 vCPUs (AMD EPYC).", "Together these used 69 vCPU-minutes."]}}